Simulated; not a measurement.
{"formula": "NbNi3", "space_group": "Pmmn", "property": "relaxed structure and ground state", "method": {"name": "rVV10", "program": "VASP 6.6.1", "in_general": "The crystal is relaxed with density functional theory in VASP, a plane-wave PAW code, using rVV10, a nonlocal van der Waals functional, with spin. DFT starts from a learned potential's guess (PET-MAD or PET-OMat) where that lies near the starting structure, and from the starting structure too where the guess goes far. A few collinear magnetic orders are tried wherever a moment survives, and the relaxation keeps the starting symmetry unless such an order lowers it. All this is at 0 K, for perfectly ordered crystals, without zero-point energy, spin–orbit coupling or a Hubbard U. VASP gives the energies, forces and stresses, and our own optimiser moves the atoms and the cell, with the stress corrected for the finite cutoff."}, "values": {"volume_Å3_per_atom": 12.63, "density_g_per_cm3": 8.84, "formation_energy_eV_per_atom": -0.312, "band_gap_eV": 0.0, "magnetic_order": "none"}, "structure": {"origin_choice": 2, "cell": {"a": 4.276, "b": 5.151, "c": 4.586}, "sites": [["Nb", "2a", 0.25, 0.25, 0.1511], ["Ni", "2b", 0.25, 0.75, 0.1826], ["Ni", "4e", 0.25, 0.0007, 0.6589]], "relaxed_in": "rVV10", "starting_structure": "a measured one from the Crystallography Open Database", "before_relaxation": {"space_group": "Pmmn", "origin_choice": 2, "cell": {"a": 4.25, "b": 5.11, "c": 4.54}, "sites": [["Nb", "2a", 0.25, 0.25, 0.167], ["Ni", "2b", 0.25, 0.75, 0.167], ["Ni", "4e", 0.25, 0, 0.667]]}}, "measured": ["Measured at an unlisted temperature: a = 4.250 Å, b = 5.110 Å and c = 4.540 Å (Zhurnal Neorganicheskoi Khimii 3, 1626, 1958; COD 1522733). The relaxed volume is 2.5% larger. In the measured cell, the relaxed fractional coordinates put every atom within 0.08 Å of its measured place."], "notes_on_the_results": {"notes": ["Relaxed NbNi₃: space group Pmmn, 8 atoms in the primitive cell, 12.63 Å³ per atom, 8.84 g/cm³", "Neighbours: Nb has 12 Ni at 2.58 to 2.66 Å [anticuboctahedron]. Ni1 has 8 Ni (2 at 2.54, 4 at 2.60 and 2 at 2.73 Å) and 4 Nb (2 at 2.58 and 2 at 2.63 Å) [anticuboctahedron]. Ni2 has 8 Ni at 2.54 to 2.73 Å and 4 Nb (1 at 2.60, 2 at 2.65 and 1 at 2.66 Å) [anticuboctahedron]. The shortest Nb–Nb distance is 3.62 Å.", "Formation energy: −0.312 eV per atom, from bcc Nb (space group Im-3m) and ferromagnetic fcc Ni (space group Fm-3m).", "Magnetism: no moments. No lower state came from starting with parallel or opposed spins.", "Band gap (rVV10): none, so it is a metal. The density of states at the Fermi level, averaged over about 0.1 eV, is 0.69 per eV per atom."]}, "run_times": {"this_calculation": ["VASP, rVV10 single point, 12 runs (8 atoms): from 1.7 min to 5.1 min (both of those: 240 k-points, spin-polarised, light settings) on 16 vCPUs, summing to 32 min.", "VASP, rVV10 single point (16 atoms, 120 k-points, spin-polarised, light settings): 3.5 min on 32 vCPUs (AMD EPYC).", "The learned potential PET-OMat, finite-difference Hessian to precondition DFT's relaxation, 2 runs (8 atoms): 8 s each on 4 vCPUs (Intel Xeon).", "VASP, rVV10 relaxation, 2 runs (8 atoms, 3 steps): 6.2 min (200 k-points) and 9.3 min (480 k-points) on 16 vCPUs (AMD EPYC).", "VASP, rVV10 single point with band energies (8 atoms, 448 k-points, bands at 210 k-points): 6.9 min on 16 vCPUs (Intel Xeon).", "Together these used 16 vCPU-hours."]}}